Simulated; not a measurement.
{"step": "cyclo[C(CH(CH3)2)CH2CH2CH(CH3)CH2CH2]* → cyclo[C(CH(CH3)2)CH2CH2CH(CH3)CH2CH]* + H*", "face": "Ru(10-11)", "about": "Part of a network of reactions for the thermal atomic layer deposition of Ru on itself. The slab was cut from the crystal at rev-vdW-DF2's lattice (a = 2.711, c = 4.276 Å), and is 6.5 Å thick, with its lowest 50% of atoms held. In rev-vdW-DF2 its surface energy is 10% above that of the lowest face that was tried, (0001). In rev-vdW-DF2's tests of this slab with Cl, CO and an adatom, a finer k-mesh than the energies' moved an energy of adsorption by up to 0.02 eV (1.0%), a wider cell (where the site was the same) by 0.008 eV (0.4%), and more held layers by 0.09 eV (4.8%), where the percentages are of those energies' mean size.", "method": "Plane-wave PAW DFT in our DFT code. rev-vdW-DF2 made the structures and vibrations, from starts that learned potentials proposed, and r²SCAN+rVV10, optB88-vdW and RPBE are single points on those structures. optB88-vdW is close kin to rev-vdW-DF2, so their agreement shows little, and RPBE has no dispersion, so it binds large fragments too weakly. A star marks what is adsorbed. Each fragment is alone in its cell on a clean face, where a film that grows is crowded and rough. Energies are electronic, with no zero-point energy unless they say so. The slab is Ru96, with its lowest 48 atoms held, in a cell of 1.59 nm² by 25 Å, with a dipole correction. Its k-mesh is 2×2 shifted for structures and 2×2 shifted for energies, which are extrapolated from a Gaussian smearing of 0.2 eV. Each energy had a search for lower electronic states. rev-vdW-DF2's also tested for a magnet, and the other methods have spin only where it found one. Wavenumbers are with the slab held still, so by the reduced mass the stretch of a bond to one of its atoms is too low, by up to about half where that atom is much the lighter. Reactants and products are each at their lowest found, and apart, from runs that aren't among those timed here. Atoms count as bonded within 1.22 times the sum of their covalent radii plus 0.1 Å, and hollows of different stacking aren't told apart.", "search": "The learned potential PET-MAD began 18 scans and 40 guesses with the bonds half made, and refined the lowest, which it also tried at 24 other places. Another learned potential climbed from 32 copies of the lowest tops. DFT tried 2 of the lowest paths, and a lower one may exist. Moves between sites and conformers are taken to be faster than the step. One calculator jumped between all these structures, which is the likely cause of any warning on its trajectory's energy.", "known_errors": ["Against 15 barriers of small molecules on Ru, Rh, Ir and NiAl, derived from measurements (three are those of functionals that match molecular beams, one of them RPBE), the mean absolute error was 0.41 eV (46% of the mean size) in rev-vdW-DF2, 0.50 (55%) in r²SCAN+rVV10, 0.35 (39%) in optB88-vdW and 0.16 (18%) in RPBE. On average rev-vdW-DF2 put the 7 from the gas 0.56 eV (77%) too low, the 5 splittings on the surface 0.29 eV (31%) too low and the 3 recombinations 0.28 eV (22%) too high. In rev-vdW-DF2, 29 differences between them of over 0.2 eV (0.87 on average) were 58% off, and 86% had the right sign. So rev-vdW-DF2 missed our pass mark (0.2 eV and 25%, with differences under 50% off and 85% right in sign). RPBE met it. Trends between faces are barely tested. No measured case had a halogen, a precursor or a large ligand, or was on Mo or a silicide.", "A random 162 steps were searched again on PET-MAD alone, about three times as hard and from another seed. In rev-vdW-DF2 its top was over 0.1 eV lower (about 14% of a typical barrier) in 24, and that much higher in 11. Only 10 of the lower ones were converged saddles that lead to the products, and those were at most 0.5 eV lower.", "As a test of the program alone, VASP made r²SCAN+rVV10 single points on the same structures for 1099 steps of smaller fragments without spin. Its barriers differed from our DFT code's by a mean 0.004 eV (0.6% of their mean size), and by at most 0.03."], "outcome": "The top is a saddle that was converged on DFT's forces, with a negative curvature along its mode. DFT relaxations from its two sides gave the structures before and after it. Those could stop at 0.05 eV/Å, so either may be a shelf and no true minimum.", "top_above_the_reactants_eV": {"rev-vdW-DF2": 0.07, "r²SCAN+rVV10": 0.08, "optB88-vdW": 0.05, "RPBE": 0.18, "range": "0.13 eV, of values near zero (0.03 eV without RPBE)"}, "reaction_energy_eV": {"rev-vdW-DF2": -0.71, "r²SCAN+rVV10": -0.8, "optB88-vdW": -0.67, "RPBE": -0.39, "range": "0.41 eV, 64% of their mean size (0.13 eV without RPBE)", "signs": "agree"}, "rates": {"about": "By transition-state theory, at kT/h over the highest in free energy of the top and the two sides, with no tunnelling, diffusion or count of equivalent paths. Where two fragments meet, a constant is per site, and is to be multiplied by both coverages. The adsorbate's atoms vibrate harmonically on a rigid slab, with imaginary modes and those under 50 cm⁻¹ raised to that, which understates the entropy of what is loosely bound.", "°C": [200, 300, 400], "forward": {"rev-vdW-DF2_zero_point_change_to_the_top_eV": -0.09, "rev-vdW-DF2_prefactor_over_the_top_at_300_°C_per_s": "8.9e+12", "log10_rate_constant_per_s": {"rev-vdW-DF2": [13.0, 13.1, 13.1], "r²SCAN+rVV10": [13.0, 13.0, 13.1], "optB88-vdW": [13.0, 13.1, 13.1], "RPBE": [11.9, 12.2, 12.3], "range": [1.1, 0.9, 0.8], "range_without_RPBE": [0.0, 0.1, 0.0]}}, "backward": {"rev-vdW-DF2_zero_point_change_to_the_top_eV": 0.04, "rev-vdW-DF2_prefactor_over_the_top_at_300_°C_per_s": "8.2e+12", "log10_rate_constant_per_s": {"rev-vdW-DF2": [4.0, 5.6, 6.8], "r²SCAN+rVV10": [3.0, 4.8, 6.0], "optB88-vdW": [4.5, 6.0, 7.1], "RPBE": [6.3, 7.5, 8.4], "range": [3.3, 2.7, 2.4], "range_without_RPBE": [1.5, 1.2, 1.1]}}}, "in_rev-vdW-DF2": {"apart": {"cyclo[C(CH(CH3)2)CH2CH2CH(CH3)CH2CH2]*": "H to 1 Ru (×3); C to 1 Ru (×2)", "cyclo[C(CH(CH3)2)CH2CH2CH(CH3)CH2CH]*": "C to 2 Ru; H to 1 Ru; C to 1 Ru", "H*": "H to 3 Ru"}, "along_the_path": {"before": {"eV_against_the_top_on_the_structures_mesh": -0.01, "parting_C24–H26_Å": 1.31, "bonded": "H to 1 Ru (×2); C to 1 Ru (×2)"}, "top": {"eV_against_the_top_on_the_structures_mesh": 0.0, "parting_C24–H26_Å": 1.48, "bonded": "H to 1 Ru; C to 1 Ru (×2); H to 2 Ru"}, "after": {"eV_against_the_top_on_the_structures_mesh": -0.39, "parting_C24–H26_Å": 2.5, "bonded": "H to 1 Ru; C to 1 Ru (×2); H to 3 Ru"}}, "at_the_top": {"bonds_to_the_slab_Å": {"H6–Ru(s)": [2.01], "C13–Ru(s)": [2.24], "C24–Ru(s)": [2.32], "H26–Ru(s)": [1.74, 1.93]}, "own_bonds_Å": {"C1–C5": 1.52, "C5–C7": 1.52, "C7–C10": 1.53, "C10–C13": 1.53, "C13–C14": 1.54, "C14–C16": 1.52, "C14–C20": 1.54, "C13–C24": 1.45, "C5–C27": 1.52, "C24–C27": 1.52}, "bader_charge_e": -0.1, "bader_charges_e": {"C1": 0.02, "C5": 0.06, "C7": 0.04, "C10": 0.03, "C13": -0.11, "C14": 0.07, "C16": -0.0, "C20": 0.02, "C24": -0.09, "C27": 0.04}, "work_function_eV": {"clean": 5.2, "with_it": 4.22}, "d_band_centre_of_the_bonded_atoms_when_clean_eV": -1.37, "largest_move_of_a_slab_atom_Å": 0.24, "wavenumbers_cm-1": "409i 44 48 63 95 116 119 140 176 203 209 224 235 258 275 309 347 377 415 437 467 484 576 644 679 698 760 841 848 870 894 895 927 934 964 993 1018 1040 1051 1075 1081 1094 1121 1137 1147 1182 1199 1220 1232 1246 1255 1264 1287 1310 1327 1333 1345 1354 1361 1372 1382 1409 1423 1426 1438 1442 1444 1445 1573 2514 2539 2667 2682 2884 2896 2925 2930 2933 2952 2962 2984 2994 2995 2998 3005 3008 3013", "structure_Å": "C1 0.00 0.00 3.80; H2 0.49 -0.88 3.35; H3 -1.09 -0.15 3.74; H4 0.29 0.06 4.86; C5 0.41 1.27 3.07; H6 0.05 1.13 2.00; C7 -0.27 2.52 3.60; H8 0.07 2.68 4.64; H9 -1.36 2.38 3.64; C10 0.05 3.77 2.77; H11 -0.31 4.67 3.29; H12 -0.62 3.72 1.86; C13 1.52 3.94 2.38; C14 2.20 5.22 2.89; H15 3.13 5.37 2.29; C16 1.35 6.48 2.76; H17 0.59 6.55 3.56; H18 1.97 7.39 2.80; H19 0.77 6.52 1.80; C20 2.64 5.07 4.36; H21 3.35 4.24 4.49; H22 1.76 4.87 5.01; H23 3.12 5.99 4.72; C24 2.38 2.77 2.41; H25 3.43 2.99 2.63; H26 2.73 2.16 1.11; C27 1.92 1.47 3.06; H28 2.43 0.60 2.60; H29 2.26 1.51 4.12; Ru(s) 0.12 1.30 0.00; Ru(s) 1.90 3.42 0.24; Ru(s) 3.96 1.68 -0.30"}}, "notes": ["Whatever has over nine atoms other than H is in a wider cell than the rest. Each energy is taken against its own cell's clean slab."], "run_times": ["a search for a fragment's poses with the learned potential PET-MAD (125 atoms): 967 s on 16 vCPUs (Intel Xeon).", "a search for a step's saddles with the learned potential PET-MAD (125 atoms): 1,091 s on 16 vCPUs (AMD EPYC).", "rev-vdW-DF2 search for a saddle and its ends in our DFT code, with the learned potential PET-MAD choosing the steps (125 atoms): 1,063 s on 16 vCPUs (AMD EPYC).", "rev-vdW-DF2 relaxation of a slab in our DFT code (96 atoms): 107 s on 16 vCPUs (Intel Xeon).", "rev-vdW-DF2 single point on a slab in our DFT code, with a search for lower electronic states, 3 runs (96 to 125 atoms): 45 to 2,384 s each on 16 vCPUs (AMD EPYC, Intel Xeon).", "r²SCAN+rVV10 single point on a slab in our DFT code, with a search for lower electronic states, 2 runs (96 to 125 atoms): 301 to 422 s each on 16 vCPUs (AMD EPYC, Intel Xeon).", "optB88-vdW single point on a slab in our DFT code, with a search for lower electronic states, 2 runs (96 to 125 atoms): 58 to 86 s each on 16 vCPUs (AMD EPYC, Intel Xeon).", "RPBE single point on a slab in our DFT code, with a search for lower electronic states, 2 runs (96 to 125 atoms): 39 to 61 s each on 16 vCPUs (AMD EPYC).", "searches for saddles and their ends with a learned potential, and not DFT (125 atoms): 25 s on one shared H100.", "rev-vdW-DF2 force constants of an adsorbate by finite differences in our DFT code, 5 runs (125 atoms): 1,112 to 3,197 s each on 16 vCPUs (AMD EPYC, Intel Xeon)."]}